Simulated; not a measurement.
{"step": "Si2Cl6* → SiCl2SiCl3* + Cl*", "covered_by": "CH2CHCH2*, 6 in the cell, or 5.2 a nm²", "face": "NiSi₂(111)", "about": "Part of a network of reactions for the thermal atomic layer deposition of NiSi2 on itself. The slab was cut from the crystal at rev-vdW-DF2's lattice (a = 5.437 Å), and is 10.9 Å thick, with its lowest 50% of atoms held and Si outermost. In rev-vdW-DF2 it had the lowest surface energy of 18 endings of 9 low-index faces that aren't polar, each in its smallest cell, at chemical potentials midway between those of the film's equilibria with its two neighbouring solids. In rev-vdW-DF2's tests of this slab with Cl, CO and an adatom, a finer k-mesh than the energies' moved an energy of adsorption by up to 0.02 eV (2.5%), a wider cell (where the site was the same) by 0.009 eV (1.1%), and more held layers by 0.01 eV (1.2%), where the percentages are of those energies' mean size.", "method": "Plane-wave PAW DFT in our DFT code. rev-vdW-DF2 made the structures and vibrations, from starts that learned potentials proposed, and r²SCAN+rVV10, optB88-vdW and RPBE are single points on those structures. optB88-vdW is close kin to rev-vdW-DF2, so their agreement shows little. RPBE has no dispersion, so it binds large fragments too weakly, to the slab and to each other. A star marks what is adsorbed. Energies are electronic, with no zero-point energy unless they say so. PET-MAD ran with D3 dispersion. The slab is Ni36Si72, with its lowest 54 atoms held, in a cell of 1.15 nm² by 32.5 Å, with a dipole correction. Its k-mesh is 2×2 shifted for structures and 3×3 shifted for energies, which are extrapolated from a Gaussian smearing of 0.2 eV. Each energy had a search for lower electronic states. rev-vdW-DF2's also tested for a magnet, and the other methods have spin only where it found one. In a bond or a structure the slab's atoms are marked (s) and the layer's (l), and z is from the slab's highest atom under the layer alone. Atoms count as bonded within 1.22 times the sum of their covalent radii plus 0.1 Å, and hollows of different stacking aren't told apart. Wavenumbers are with the slab held still, so by the reduced mass the stretch of a bond to one of its atoms is too low, by up to about half where that atom is much the lighter. The layer is held still too, so the stretch of a heavy atom's bond to one of its light atoms can be several times too low. The layer's copies are spectators, and whatever the equation names is added to them. Every structure has that same count, which stay whole on the slab but are arranged anew, and its energy is taken against the layer alone, as its own search arranged it, which needn't be the lowest way. What is added can squeeze the spectators into the rest of a small cell, which can cost more than on a wide face at this coverage. Only a metal atom that is added, bare or in a complex, may bond to spectators, and not if one of its ligands is their like. Any other bond to one counts as another species, and so as another step. Whether such a layer would form, or last at a process's temperature, isn't tested here. Each reactant and product is at its lowest found, in a cell of its own with the whole layer. But Si2Cl6* was sought by landing the free molecule, so a lower form may lie behind a barrier. A path may pass through such a form, and the values still count from the given one.", "the_layer_alone_in_rev-vdW-DF2": {"copies_by_their_bonds": {"C to 1 Si": 4, "C to 1 Si (×3)": 2}, "it_rebuilds_the_face": "It moves atoms of the slab by up to about 0.9 Å."}, "search": "The learned potential PET-MAD began 18 scans and 40 guesses with the bonds half made, tried tops in 112 further arrangements of the spectators, and refined the lowest. DFT tried 3 of its lowest paths, and a lower one may exist. Moves between sites, of the spectators too, are taken to be faster than the step.", "known_errors": ["Against 15 barriers of small molecules on Ru, Rh, Ir and NiAl, derived from measurements (three are those of functionals that match molecular beams, one of them RPBE), the mean absolute error was 0.41 eV (46% of the mean size) in rev-vdW-DF2, 0.50 (55%) in r²SCAN+rVV10, 0.35 (39%) in optB88-vdW and 0.16 (18%) in RPBE. On average rev-vdW-DF2 put the 7 from the gas 0.56 eV (77%) too low, the 5 splittings on the surface 0.29 eV (31%) too low and the 3 recombinations 0.28 eV (22%) too high. In rev-vdW-DF2, 29 differences between them of over 0.2 eV (0.87 on average) were 58% off, and 86% had the right sign. So rev-vdW-DF2 missed our pass mark (0.2 eV and 25%, with differences under 50% off and 85% right in sign). RPBE met it. Trends between faces are barely tested. No measured case had a halogen, a precursor or a large ligand, or was on Mo or a silicide.", "That check is of clean faces. Among spectators only two values were checked, water's binding among O on Ru and CO's barrier to burning among O on Rh (with 0.44 of a layer, against the measured 0.5), and the mean absolute error was 0.18 eV (20% of the mean size) in rev-vdW-DF2, 0.33 (37%) in r²SCAN+rVV10, 0.18 (21%) in optB88-vdW and 0.27 (30%) in RPBE. These are too few for a pass.", "A lower arrangement may exist. A fragment that is no step's reactant has seldom had such a start.", "Of 161 random states and tops on covered faces, a search twice as long from another seed found one lower by over 0.1 eV for 29 (18%), by 1.12 eV at most, and only a higher one for 25. It found one for 1 of the 2 that had none.", "In 14 random cases with no spin in the narrower cells, VASP's r²SCAN+rVV10 gave the saddles' heights over their two ends within 0.008 eV of this program's on average (1.0% of their mean size), and 0.04 eV at worst."], "outcome": "The top is a saddle that was converged on DFT's forces, with a negative curvature along its mode. DFT relaxations from its two sides gave the structures before and after it. Those could stop at 0.05 eV/Å, so either may be a shelf and no true minimum.", "top_above_the_reactants_eV": {"covered": {"r²SCAN+rVV10": 2.43, "optB88-vdW": 2.15, "RPBE": 3.25}, "clean": {"r²SCAN+rVV10": 0.8, "optB88-vdW": 0.64, "RPBE": 1.09}}, "top_above_the_free_molecule_eV": {"covered": {"r²SCAN+rVV10": 1.78, "optB88-vdW": 1.26, "RPBE": 3.69, "signs": "agree"}, "clean": {"r²SCAN+rVV10": 0.29, "optB88-vdW": -0.01}}, "rates": {"about": "By transition-state theory, at kT/h over the highest in free energy of the top and the two sides, with no tunnelling, diffusion or count of equivalent paths. Where two fragments meet, a constant is per site, and is to be multiplied by both coverages. The adsorbate's atoms vibrate harmonically on a rigid slab, with imaginary modes and those under 50 cm⁻¹ raised to that, which understates the entropy of what is loosely bound. They leave out the layer's own vibrations and the entropy of its arrangements. The products apart have no energy here, so no rise to them is counted.", "°C": [200, 300, 400], "forward": {"rev-vdW-DF2_zero_point_change_to_the_top_eV": -0.04, "rev-vdW-DF2_prefactor_over_the_top_at_300_°C_per_s": "5.3e+12", "log10_rate_constant_per_s": {"rev-vdW-DF2": [-9.1, -5.3, -2.6], "r²SCAN+rVV10": [-12.7, -8.3, -5.1], "optB88-vdW": [-9.7, -5.8, -3.0], "RPBE": [-21.5, -15.5, -11.2], "range": [12.4, 10.2, 8.6], "range_without_RPBE": [3.6, 3.0, 2.5]}}, "from_the_gas": {"about": "Of an ideal gas that is trapped at every collision, and then either leaves or takes this step, on 15 sites a nm². It assumes a free way to where the path begins, which may be a ready hole in the layer, so the real chance may be orders of magnitude lower.", "collisions_per_site_and_s_at_10_Pa": [4900.0, 4500.0, 4100.0], "log10_chance_per_collision_if_the_way_in_is_free": {"rev-vdW-DF2": [-20.3, -17.4, -15.3], "r²SCAN+rVV10": [-23.5, -20.1, -17.6], "optB88-vdW": [-18.1, -15.5, -13.7], "RPBE": [-44.0, -36.9, -32.0], "range": [25.9, 21.4, 18.3], "range_without_RPBE": [5.4, 4.6, 3.9]}}}, "in_rev-vdW-DF2": {"apart": {"Si2Cl6*": "it lies clear of the slab", "Cl*": "Cl to 1 Si"}, "along_the_path": {"before": {"eV_against_the_top_on_the_structures_mesh": -1.88, "parting_Si5–Cl8_Å": 2.05, "bonded": "it lies clear of the slab"}, "top": {"eV_against_the_top_on_the_structures_mesh": 0.0, "parting_Si5–Cl8_Å": 2.62, "bonded": "Cl to 1 Si"}, "after": {"eV_against_the_top_on_the_structures_mesh": -0.16, "parting_Si5–Cl8_Å": 3.32, "bonded": "Cl to 1 Ni and 1 Si"}}, "at_the_top": {"bonds_to_the_slab_Å": {"Cl8–Si(s)": [2.38]}, "own_bonds_Å": {"Cl1–Si2": 2.08, "Si2–Cl3": 2.06, "Si2–Cl4": 2.06, "Si2–Si5": 2.42, "Si5–Cl7": 2.1, "Si5–Cl8": 2.62}, "bader_charge_e": -0.69, "bader_charges_e": {"Cl1": -0.73, "Si2": 2.01, "Cl3": -0.72, "Cl4": -0.71, "Si5": 1.5, "Cl6": -0.72, "Cl7": -0.72, "Cl8": -0.6}, "work_function_eV": {"the_layer_alone": 3.99, "with_it": 4.9}, "wavenumbers_cm-1": "120i 23 30 31 37 47 56 57 86 93 112 123 163 164 176 188 219 227 318 436 492 501 539 551", "to_the_nearest_spectators_Å": ["Cl8–H(l) 2.47", "Cl8–H(l) 2.65", "Cl8–H(l) 2.77"], "structure_Å": "Cl1 0.00 0.00 4.13; Si2 1.48 -0.87 5.30; Cl3 2.27 0.64 6.46; Cl4 0.54 -2.23 6.54; Si5 3.13 -1.86 3.83; Cl6 3.16 -3.86 4.45; Cl7 4.95 -1.02 4.43; Cl8 3.32 -2.20 1.24; Si(s) 4.76 -3.59 -0.06; H(l) 1.31 -3.57 1.69; H(l) 2.07 0.04 1.88; H(l) 5.70 -0.84 1.62"}}, "notes": ["In RPBE the reactant lies above the free molecule at this structure, so barriers and rates from that state mean little there."], "doubts": ["Some of these results are doubtful; see the notes after them."], "notes_on_the_results": {"doubts": ["Si2Cl6*, with the layer, moves an atom of the slab by about 0.92 Å, so it doesn't simply lie on the face as that was cut.", "Cl*, with the layer, moves an atom of the slab by about 1.21 Å, so it doesn't simply lie on the face as that was cut.", "The top, with the layer, moves an atom of the slab by about 1.11 Å, so it doesn't simply lie on the face as that was cut.", "Past the top one product has yet to bond to the surface. DFT didn't follow the rest of the way, so the barrier may be too low."]}, "run_times": ["a search for a fragment's layers with the learned potential PET-MAD (196 atoms): 9,263 s on 16 vCPUs (AMD EPYC).", "anneals by molecular dynamics, and relaxations with a learned potential, and not DFT (156 atoms): 119 s on one shared H100.", "relaxations with a learned potential, and not DFT (156 atoms): 1 s on one shared H100.", "rev-vdW-DF2 relaxation of a slab in our DFT code, 5 runs (156 atoms): 159 to 388 s each on 16 vCPUs (AMD EPYC).", "rev-vdW-DF2 single point on a slab in our DFT code, with a search for lower electronic states, 4 runs (156 to 164 atoms): 42 to 478 s each on 16 vCPUs (AMD EPYC).", "a search for a fragment's poses with the learned potential PET-MAD (116 atoms): 543 s on 16 vCPUs (Intel Xeon).", "a search for a step's saddles with the learned potential PET-MAD, 2 runs (116 to 164 atoms): 2,028 to 6,946 s each on 16 vCPUs (AMD EPYC, Intel Xeon).", "a search for a fragment's poses among spectators with the learned potential PET-MAD (164 atoms): 2,414 s on 16 vCPUs (Intel Xeon).", "rev-vdW-DF2 search for a saddle and its ends in our DFT code, with the learned potential PET-MAD choosing the steps (164 atoms): 4,024 s on 16 vCPUs (Intel Xeon).", "r²SCAN+rVV10 single point on a slab in our DFT code, with a search for lower electronic states, 2 runs (156 to 164 atoms): 218 to 789 s each on 16 vCPUs (AMD EPYC, Intel Xeon).", "optB88-vdW single point on a slab in our DFT code, with a search for lower electronic states, 2 runs (156 to 164 atoms): 112 to 132 s each on 16 vCPUs (AMD EPYC, Intel Xeon).", "RPBE single point on a slab in our DFT code, with a search for lower electronic states, 2 runs (156 to 164 atoms): 57 to 71 s each on 16 vCPUs (AMD EPYC).", "rev-vdW-DF2 force constants of an adsorbate by finite differences in our DFT code, 2 runs (164 atoms): 406 to 459 s each on 16 vCPUs (AMD EPYC)."]}